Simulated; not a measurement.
{"formula": "CdZnSeS", "space_group": "P3m1", "property": "Seebeck coefficient against doping and temperature", "of": {"carriers": "electrons"}, "method": {"name": "Boltzmann equation at a constant relaxation time, on HSE06's bands with spin–orbit coupling, as our own script fitted them to its levels and r²SCAN's", "program": "The DFT code and BoltzTraP2 26.3.1", "known_error": "In our only tests with gaps over 1 eV in r²SCAN, on three oxides and TiCoSb, whose gaps reach 2.2 eV, it fell short of all 14 measured coefficients, typically by a third."}, "notes": ["BoltzTraP2 interpolated the bands from 110 k-points that symmetry leaves distinct, and misses further points near the edges by about 1 meV.", "Each mass is that of one parabolic band with as many electrons and the same conductivity or Seebeck coefficient.", "The values without an axis are for grains of all orientations side by side.", "While one sign of carrier conducts, the coefficient depends on how the relaxation time changes with energy, and not on its length. The second set of values has scattering in proportion to the density of states, which in doped crystals missed measurements by more, nearly always falling short, and sometimes had the wrong sign.", "The highest power factor is sought among the dopings of 10¹⁷ to 10²¹ per cm³ that give the coefficient the carriers' own sign, and leave the Fermi level within 0.5 eV of the gap.", "Doping only moves the Fermi level in the static crystal's bands, which is crude at 10²¹ per cm³. Phonon drag and polarons are left out, and whether the crystal can be so doped or so heated isn't calculated.", "The remaining notes are on the crystal's structure and ground state.", "The gap in r²SCAN is typically 20 to 30% too narrow, by our tests."], "caution": "Some of these results are doubtful; see the notes after them.", "structure": {"cell": {"a": 4.041, "c": 6.775}, "sites": [["Cd", "1a", 0, 0, 0], ["Zn", "1b", "1/3", "2/3", 0.4721], ["Se", "1b", "1/3", "2/3", 0.833], ["S", "1a", 0, 0, 0.3733]], "relaxed_in": "r²SCAN", "starting_structure": "a calculated one from the Materials Project"}, "values": {"net_doping_per_cm3": [1e+18, 1e+19, 1e+20, 1e+21], "seebeck_coefficient_microvolt_per_K": {"300 K": [-259, -98, -26, null], "600 K": [-350, -167, -52, null], "900 K": [-405, -216, -76, null]}, "seebeck_coefficient_with_scattering_by_density_of_states_microvolt_per_K": {"300 K": [-210, -63, -9, null], "600 K": [-295, -118, -20, null], "900 K": [-347, -161, -33, null]}, "seebeck_coefficient_by_axis_microvolt_per_K": {"a": {"300 K": [-259, -97, -26, null], "600 K": [-349, -166, -52, null], "900 K": [-405, -216, -76, null]}, "c": {"300 K": [-260, -98, -26, null], "600 K": [-350, -167, -52, null], "900 K": [-406, -216, -76, null]}}, "conductivity_over_relaxation_time_1e18_per_ohm_m_s": {"300 K": [0.17, 1.6, 12, null], "600 K": [0.16, 1.5, 12, null], "900 K": [0.15, 1.4, 12, null]}, "conductivity_over_relaxation_time_by_axis_1e18_per_ohm_m_s": {"a": {"300 K": [0.17, 1.6, 12, null], "600 K": [0.15, 1.5, 12, null], "900 K": [0.14, 1.4, 11, null]}, "c": {"300 K": [0.18, 1.7, 13, null], "600 K": [0.17, 1.6, 13, null], "900 K": [0.16, 1.5, 13, null]}}, "undoped_seebeck_coefficient_microvolt_per_K": {"900 K": -603}, "undoped_seebeck_coefficient_with_scattering_by_density_of_states_microvolt_per_K": {"900 K": -862}, "undoped_seebeck_coefficient_by_axis_microvolt_per_K": {"a": {"900 K": -482}, "c": {"900 K": -880}}, "undoped_conductivity_over_relaxation_time_1e18_per_ohm_m_s": {"900 K": 0.00032}, "undoped_conductivity_over_relaxation_time_by_axis_1e18_per_ohm_m_s": {"a": {"900 K": 0.00033}, "c": {"900 K": 0.00029}}, "undoped_carriers_of_each_sign_per_cm3": {"900 K": 1800000000000000.0}, "fermi_level_above_the_conduction_band_bottom_eV": {"300 K": [-0.01, 0.1, 0.41, null], "600 K": [-0.08, 0.07, 0.4, null], "900 K": [-0.17, 0.03, 0.39, null]}, "conductivity_mass_in_electron_masses": {"300 K": [0.17, 0.18, 0.23, null], "600 K": [0.18, 0.18, 0.23, null], "900 K": [0.19, 0.19, 0.24, null]}, "seebeck_mass_in_electron_masses": {"300 K": [0.16, 0.16, 0.19, null], "600 K": [0.16, 0.17, 0.19, null], "900 K": [0.17, 0.17, 0.19, null]}, "highest_power_factor_over_relaxation_time_1e10_W_per_m_K2_s": {"300 K": 1.6, "600 K": 4.4, "900 K": 7.9}, "doping_at_that_power_factor_per_cm3": {"300 K": 5e+18, "600 K": 2e+19, "900 K": 3e+19}, "seebeck_coefficient_at_that_power_factor_microvolt_per_K": {"300 K": -134, "600 K": -134, "900 K": -135}, "gap_of_these_bands_eV": 1.53}, "ground_state": {"method": "r²SCAN", "program": "dft", "energy_above_hull_meV_per_atom": 87, "magnetic_order": "none"}, "notes_on_the_results": {"notes": ["The bands are r²SCAN's, corrected by a fit to HSE06's own levels at 59 k-points. Near the edges the fit misses a point that is left out of it by about 1 meV, on average.", "The bands have a gap of 1.53 eV, against a gap of 1.03 eV in r²SCAN with spin–orbit coupling.", "Within 0.3 eV of their bottom, the conduction bands have minima at Γ (one valley).", "The undoped values hang on the gap, and the coefficient above all on the assumption that electrons and holes have the same relaxation time. At 900 K they hold only for a perfect crystal, since a real one's defects can outnumber so few carriers. At 900 K the coefficient can be tens of μV/K off, since the sums count no state over 18 kT from the Fermi level. At 300 and 600 K the gap is too wide for the sums to give them.", "A null Seebeck coefficient at one doping is where the Fermi level would lie over 0.5 eV beyond the gap, which wasn't calculated."]}, "run_times": {"this_property": ["r²SCAN+SOC single point with band energies, 6 runs (4 atoms, 144 k-points): from 16 s (bands at 3 k-points) to 37 s (bands at 54 k-points) on 4 vCPUs (Intel Xeon), summing to 2.5 min.", "Gaussian-process model of a hybrid's correction to the bands, 3 runs: 1 to 2 s each on 4 vCPUs (AMD EPYC), summing to 5 s.", "HSE06+SOC single point with band energies, 2 runs (4 atoms, 75 k-points, light settings): 1.8 min (bands at 27 k-points) and 2.0 min (bands at 20 k-points) on 16 vCPUs (Intel Xeon).", "BoltzTraP2, band interpolation and Boltzmann transport (4 atoms, 8 bands, 110 irreducible k-points): 18 s on 4 vCPUs (AMD EPYC).", "BoltzTraP2, band interpolation and search for valleys (4 atoms, 8 bands, 110 irreducible k-points): 19 s on 4 vCPUs (AMD EPYC).", "Together these used 73 vCPU-minutes."]}}